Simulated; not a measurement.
{"formula": "Bi2W2O9", "space_group": "Pbcn", "property": "point defect", "of": {"defect": "interstitial O"}, "method": {"name": "HSE06 supercell at one k-point, with the atoms held where r²SCAN left them after a search in PBEsol, and corrected for its size", "program": "VASP 6.6.1, with our DFT code for the band gap and the permittivities, and pydefect 0.10.1 for the correction", "known_error": "This sort of defect wasn't checked systematically, but donors' levels deeper than 0.1 eV were 0.3 eV from measured ones on average, and anion vacancies' 0.5 eV."}, "notes": ["Charges from +4 to −2 were calculated, in a supercell of 208 atoms whose images lie 10.9 Å apart. There, at one mean-value k-point, away from Γ, VASP relaxed 24 defect structures with PBEsol, and then, with r²SCAN, the best at each charge that the defect held. A relaxation stops, often at its first step in the second functional, once it is predicted to gain under 4 meV more in the first or 8 meV in the second, and that gain is counted. One that runs out of steps may have up to 50 meV left. The size correction (after Kumagai and Oba) uses a static permittivity of 31 to 56 by axis.", "Each charge's spin was chosen at a k-point that splits degenerate levels, and in PBEsol unless another came close there, so a higher one may be the true one. Only its likeliest places were calculated, so a lower one may have been missed. Only the nearest neighbours are listed, so longer bonds may be left out.", "In such a compound of Bi and W, HSE06's gap may be too wide as well as too narrow, and the levels' depths err with it."], "caution": "Some of these results are doubtful; see the notes after them.", "structure": {"cell": {"a": 23.837, "b": 5.437, "c": 5.458}, "sites": [["Bi", "8d", 0.1963, 0.2282, 0.134], ["W", "8d", 0.0764, 0.2543, 0.6666], ["O", "4c", 0, 0.6911, 0.25], ["O", "8d", 0.0655, 0.0423, 0.4256], ["O", "8d", 0.0879, 0.4695, 0.9937], ["O", "8d", 0.1514, 0.1809, 0.7269], ["O", "8d", 0.2498, 0.0121, 0.414]], "relaxed_in": "r²SCAN", "starting_structure": "a measured one from the Crystallography Open Database"}, "values": {"host_band_gap_eV": 3.57, "stable_charges": [2, 1, 0, -2], "further_charges_may_be_stable": true, "transition_levels": [{"charges": "+2/+1", "above_valence_band_eV": 0.64, "below_conduction_band_eV": 2.93}, {"charges": "+1/0", "above_valence_band_eV": 1.16, "below_conduction_band_eV": 2.41}, {"charges": "0/-2", "above_valence_band_eV": 2.17, "below_conduction_band_eV": 1.39}]}, "ground_state": {"method": "r²SCAN", "program": "our DFT code", "energy_above_hull_meV_per_atom": 0, "magnetic_order": "none"}, "notes_on_the_results": {"notes": ["VASP then ran HSE06 on seven of the defect's structures and on the perfect cell, with the atoms held. Those are the states that were stable in r²SCAN or might become so, and the hybrid hasn't tested any other charge. The valence-band top is the perfect cell's highest level, moved by r²SCAN's step from its k-point to the true top, and the gap of 3.6 eV is HSE06's by our DFT code. These values leave out spin–orbit coupling, which narrows the ground state's gap by 0.09 eV.", "A charge of +4 isn't counted, since its last carriers may belong to the host, and stay near the defect only in so small a cell. But it may be a real state of the defect.", "As the Fermi level rises through the gap, the defect's charge seems to go from +4 to +2, then +1, then 0, then −2. (+4/+2) isn't settled, and came out 0.36 eV above the valence-band top and 3.21 eV below the conduction-band bottom. It takes more than one electron at once, but there the charge +3 lies 0.06 eV higher, so near that a negative U isn't shown. (+2/+1) lies 0.64 eV above the valence-band top and 2.93 eV below the conduction-band bottom. (+1/0) lies 1.16 eV above the valence-band top and 2.41 eV below the conduction-band bottom. (0/−2) lies 2.17 eV above the valence-band top and 1.39 eV below the conduction-band bottom. It takes more than one electron at once (negative U), and there the charge −1 lies 0.18 eV higher.", "Counting from the valence-band top, the study from r²SCAN's energies, in the same gap, has (+2/+1) at 0.74 eV; (+1/0) at 1.17 eV; (0/−2) at 2.08 eV.", "At a charge of −2, it has 1 W at 1.93 Å, 2 Bi at 2.28 to 2.32 Å and 2 O at 2.31 Å. At a charge of 0, it has 1 O at 1.46 Å. At a charge of +1, with one unpaired electron and 79% of the atoms' spin on two O, it has 1 O at 1.37 Å. At a charge of +2, it has 1 O at 1.43 Å. At a charge of +4, it has 1 O at 1.43 Å.", "At a charge of +1, HSE06 leaves a force of 2.1 eV/Å, net of any in the perfect cell, on an atom, so that state might gain up to some tenths of an eV by relaxing.", "The remaining notes are on the crystal's structure and ground state.", "Without spin–orbit coupling, a wide gap in r²SCAN of an oxide of Bi is typically within about 10% of the measured edge of absorption."]}, "run_times": {"this_property": ["Our DFT code, r²SCAN single point (52 atoms, 18 k-points): 34 s on 4 vCPUs (AMD EPYC).", "Our DFT code, HSE06 single point with band energies (52 atoms, 18 k-points, bands at 4 k-points): 5.3 min on 32 vCPUs (AMD EPYC).", "Our DFT code, r²SCAN single point with band energies (52 atoms, 30 k-points, bands at 4 k-points): 18 s on 16 vCPUs (AMD EPYC).", "Our DFT code, r²SCAN DFPT Γ-point phonons, permittivity and Born charges with their ground state (52 atoms, 24 k-points, further k-points of its own for the field's response): 6.8 min on 16 vCPUs (AMD EPYC).", "pydefect, finite-size charge corrections, 31 runs: 3 to 5 s each on 4 vCPUs, summing to 1.8 min.", "Its runs, timed or not, include those on the perfect crystal, and the semilocal search for the defect's structures."]}}